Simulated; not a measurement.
{"formula": "Pt7Zn", "space_group": "Fm-3m", "property": "relaxed structure and formation energy", "method": {"name": "r²SCAN", "program": "dft", "known_error": "On alloys and other crystals with few anions or none in our tests, it missed measured formation enthalpies by 0.05 eV per atom and volumes by 1.5% on average. Its competing phases and elements may have used any of our builds. Put on one zero, their energies agreed within 0.13 meV per atom in nine of ten, but about one magnetic run in fifty ended in another state."}, "notes": ["A learned potential took the relaxation's first steps, and DFT finished it. No distortion of lower symmetry was looked for, except any that an order of spins or orbitals brings, so the crystal may be unstable against one.", "The values with spin–orbit coupling rest on a further run, with no atom moved. All the others leave it out.", "The hull is built from a list of measured and predicted phases of these elements, in the same method. Most of those were relaxed by a learned potential and then loosely by DFT, which in a few left the potential's cell as it was.", "In our tests the cohesive energies of 22 transition metals missed by 0.4 eV per atom on average, and a compound carries its elements' errors in proportion.", "The states at the Fermi level are averaged over about 0.1 eV.", "A label such as Pt1 counts that element's sites, in the structure's order.", "The formation energy is relative to fcc Pt and hcp Zn.", "Our list of phases has no other structure of this formula, so none was compared."], "structure": {"cell": {"a": 7.836}, "sites": [["Pt", "4a", 0, 0, 0], ["Pt", "24d", 0, 0.25, 0.25], ["Zn", "4b", 0.5, 0.5, 0.5]], "relaxed_in": "r²SCAN", "before_relaxation": {"source": "a calculated one from the Open Quantum Materials Database", "space_group": "Fm-3m", "cell": {"a": 7.906}, "sites": [["Pt", "4a", 0, 0, 0], ["Pt", "24d", 0, 0.25, 0.25], ["Zn", "4b", 0.5, 0.5, 0.5]]}}, "values": {"formation_energy_eV_per_atom": -0.21, "energy_above_hull_meV_per_atom": 0, "cohesive_energy_eV_per_atom": 5.36, "band_gap_eV": 0.0, "states_at_fermi_level_per_eV_per_atom": 1.16, "unenhanced_sommerfeld_coefficient_mJ_per_K2_per_mol_of_atoms": 2.72, "density_g_per_cm3": 19.75, "volume_Å3_per_atom": 15.04, "magnetic_order": "none", "formation_energy_with_spin_orbit_eV_per_atom": -0.206, "band_gap_with_spin_orbit_eV": 0.0, "states_at_fermi_level_with_spin_orbit_per_eV_per_atom": 1.06, "dimensions_of_bonding": 3, "is_polar": false, "nearest_neighbours_Å": {"Pt–Pt": 2.77, "Pt–Zn": 2.77}, "neighbours": {"Pt1": "12 Pt at 2.77 Å [cuboctahedron]", "Pt2": "10 Pt at 2.77 Å and 2 Zn at 2.77 Å [cuboctahedron]", "Zn": "12 Pt at 2.77 Å [cuboctahedron]"}, "lowest_mixture_of_other_formulas": [{"formula": "Pt5Zn", "space_group": "Cmmm", "share_of_atoms": 0.75, "formation_energy_eV_per_atom": -0.267, "structure_is_from": "Alexandria"}, {"formula": "Pt", "share_of_atoms": 0.25}], "energy_above_that_mixture_meV_per_atom": -10}, "notes_on_the_results": {"notes": ["The relaxed crystal is itself among the listed phases, one built by analogy with a form of MgPt₇.", "No lower state came from starting with parallel or opposed spins."]}, "run_times": {"relaxation_and_ground_state": ["The learned potential PET-MAD, first guess at the structure, which DFT may not use (8 atoms): 12 s on 4 vCPUs (AMD EPYC).", "r²SCAN single point, 10 runs (8 atoms): from 6 s (7×7×7 k-mesh, light settings) to 14 s (7×7×7 k-mesh, spin-polarised, light settings) on 4 vCPUs (AMD EPYC), summing to 87 s.", "r²SCAN single point, 2 runs (16 atoms, 216 k-points, spin-polarised, light settings): 13 to 18 s each on 16 vCPUs (AMD EPYC).", "r²SCAN relaxation (8 atoms, 7×7×7 k-mesh, 5 steps): 10 s on 4 vCPUs (AMD EPYC).", "r²SCAN single point with band energies (8 atoms, 7×7×7 k-mesh, bands at 72 k-points): 12 s on 4 vCPUs (AMD EPYC).", "r²SCAN single point with density of states (8 atoms, 6×6×6 k-mesh, 12×12×12 k-mesh for the density of states): 11 s on 4 vCPUs (AMD EPYC).", "r²SCAN+SOC single point with density of states (8 atoms, 6×6×6 k-mesh, 12×12×12 k-mesh for the density of states): 12 s on 16 vCPUs (AMD EPYC).", "Together these used 20 vCPU-minutes."]}}